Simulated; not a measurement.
{"formula": "LaMgCu", "space_group": "Pmma", "property": "relaxed structure and formation energy", "method": {"name": "r²SCAN", "program": "dft", "known_error": "On alloys and other crystals with few anions or none in our tests, it missed measured formation enthalpies by 0.05 eV per atom and volumes by 1.5% on average. Its competing phases and elements may have used any of our builds. Put on one zero, their energies agreed within 0.13 meV per atom in nine of ten, but about one magnetic run in fifty ended in another state."}, "notes": ["A learned potential took the relaxation's first steps, and DFT finished it. No distortion of lower symmetry was looked for, except any that an order of spins or orbitals brings, so the crystal may be unstable against one.", "The hull is built from a list of measured and predicted phases of these elements, in the same method. Most of those were relaxed by a learned potential and then loosely by DFT, which in a few left the potential's cell as it was.", "In our tests the cohesive energies of 22 transition metals missed by 0.4 eV per atom on average, and a compound carries its elements' errors in proportion.", "The states at the Fermi level are averaged over about 0.1 eV.", "A label such as La1 counts that element's sites, in the structure's order.", "The formation energy is relative to double hcp La, hcp Mg and fcc Cu."], "structure": {"cell": {"a": 13.585, "b": 4.089, "c": 7.838}, "sites": [["La", "2e", 0.25, 0, 0.1362], ["La", "4i", 0.0391, 0, 0.7639], ["Mg", "2f", 0.25, 0.5, 0.7829], ["Mg", "4j", 0.1325, 0.5, 0.4354], ["Cu", "2e", 0.25, 0, 0.5533], ["Cu", "4j", 0.0916, 0.5, 0.0502]], "relaxed_in": "r²SCAN", "before_relaxation": {"source": "a calculated one from the Alexandria database", "space_group": "Pmma", "cell": {"a": 13.686, "b": 4.091, "c": 7.785}, "sites": [["La", "2e", 0.25, 0, 0.138], ["La", "4i", 0.0417, 0, 0.7642], ["Mg", "2f", 0.25, 0.5, 0.7869], ["Mg", "4j", 0.13, 0.5, 0.4332], ["Cu", "2e", 0.25, 0, 0.5524], ["Cu", "4j", 0.0922, 0.5, 0.051]]}}, "values": {"formation_energy_eV_per_atom": -0.156, "energy_above_hull_meV_per_atom": 17, "cohesive_energy_eV_per_atom": 3.33, "band_gap_eV": 0.0, "states_at_fermi_level_per_eV_per_atom": 0.9, "unenhanced_sommerfeld_coefficient_mJ_per_K2_per_mol_of_atoms": 2.13, "density_g_per_cm3": 5.19, "volume_Å3_per_atom": 24.19, "magnetic_order": "none", "dimensions_of_bonding": 3, "is_polar": false, "nearest_neighbours_Å": {"Cu–Cu": 2.61, "Mg–Cu": 2.72, "La–Cu": 3.04}, "neighbours": {"La1": "5 Cu (4 at 3.04 and 1 at 3.27 Å), 6 Mg (2 at 3.44 and 4 at 3.50 Å) and 6 La (2 at 4.01 and 4 at 4.09 Å)", "La2": "5 Cu (2 at 3.07, 2 at 3.12 and 1 at 3.31 Å), 6 Mg (2 at 3.47 and 4 at 3.52 Å) and 5 La (1 at 3.85, 1 at 4.01 and 3 at 4.09 Å)", "Mg1": "4 Cu (2 at 2.72 and 2 at 3.00 Å), 2 Mg at 3.16 Å and 6 La (2 at 3.44 and 4 at 3.52 Å)", "Mg2": "3 Cu (2 at 2.75 and 1 at 3.07 Å), 2 Mg at 3.16 and 3.19 Å and 6 La (2 at 3.47, 2 at 3.50 and 2 at 3.52 Å)", "Cu1": "6 Mg (2 at 2.72 and 4 at 2.75 Å) and 3 La (1 at 3.27 and 2 at 3.31 Å)", "Cu2": "1 Cu at 2.61 Å, 2 Mg at 3.00 and 3.07 Å and 6 La (2 at 3.04, 2 at 3.07 and 2 at 3.12 Å)"}, "lowest_mixture_of_other_formulas": [{"formula": "La2MgCu2", "space_group": "P4/mbm", "share_of_atoms": 0.556, "formation_energy_eV_per_atom": -0.175, "structure_is_from": "the Materials Project"}, {"formula": "LaMg2Cu", "space_group": "Cmcm", "share_of_atoms": 0.444, "formation_energy_eV_per_atom": -0.171, "structure_is_from": "OQMD"}], "energy_above_that_mixture_meV_per_atom": 17}, "notes_on_the_results": {"notes": ["Another structure of this formula, one from the Materials Project in space group P-62m, lies 8 meV per atom below the crystal. That structure has a formation energy of −0.164 eV per atom and 23.8 Å³ per atom, and is listed with 9 atoms in its primitive cell. On its own mesh of k-points, that structure's gap is zero in r²SCAN.", "No lower state came from starting with parallel or opposed spins."]}, "run_times": {"relaxation_and_ground_state": ["The learned potential PET-MAD, first guess at the structure, which DFT may not use (18 atoms): 9 s on 4 vCPUs (AMD EPYC).", "r²SCAN single point, 3 runs (18 atoms): from 25 s (80 k-points, light settings) to 60 s (30 k-points, spin-polarised) on 4 vCPUs (Intel Xeon), summing to 1.9 min.", "r²SCAN single point, 10 runs: from 11 s to 53 s (both of those: 18 atoms, 80 k-points, spin-polarised, light settings) on 16 vCPUs, summing to 4.7 min.", "r²SCAN relaxation (18 atoms, 135 k-points, 5 steps): 17 s on 16 vCPUs (Intel Xeon).", "r²SCAN single point with band energies (18 atoms, 112 k-points, bands at 124 k-points): 36 s on 16 vCPUs (Intel Xeon).", "Together these used 98 vCPU-minutes."]}}